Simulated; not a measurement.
{"formula": "K2NaCdCl5", "space_group": "Cmc2_1", "property": "relaxed structure and formation energy", "method": {"name": "r²SCAN+rVV10", "program": "dft"}, "notes": ["A learned potential took the relaxation's first steps, and DFT finished it. No distortion of lower symmetry was looked for, except any that an order of spins or orbitals brings, so the crystal may be unstable against one.", "The hull is built from a list of measured and predicted phases of these elements, in the same method. Most of those were relaxed by a learned potential and then loosely by DFT, which in a few left the potential's cell as it was.", "A label such as K1 counts that element's sites, in the structure's order.", "The formation energy is relative to bcc K, bcc Na, hcp Cd and Cl₂ molecules.", "Our list of phases has no other structure of this formula, so none was compared.", "The gap of a halide in r²SCAN+rVV10 is typically 25 to 35% too narrow, by our tests."], "structure": {"cell": {"a": 4.064, "b": 17.226, "c": 13.645}, "sites": [["K", "4a", 0, 0.0913, 0], ["K", "4a", 0, 0.1378, 0.3717], ["Na", "4a", 0, 0.4628, 0.214], ["Cd", "4a", 0, 0.2207, 0.6445], ["Cl", "4a", 0, 0.074, 0.6033], ["Cl", "4a", 0, 0.267, 0.0119], ["Cl", "4a", 0, 0.3025, 0.2703], ["Cl", "4a", 0, 0.3689, 0.674], ["Cl", "4a", 0, 0.4945, 0.8937]], "relaxed_in": "r²SCAN+rVV10", "before_relaxation": {"source": "a calculated one from the Alexandria database", "space_group": "Cmc2_1", "cell": {"a": 4.159, "b": 17.514, "c": 14.273}, "sites": [["K", "4a", 0, 0.085, 0], ["K", "4a", 0, 0.1377, 0.3651], ["Na", "4a", 0, 0.4537, 0.2089], ["Cd", "4a", 0, 0.227, 0.6317], ["Cl", "4a", 0, 0.0791, 0.5984], ["Cl", "4a", 0, 0.2617, 0.0031], ["Cl", "4a", 0, 0.2952, 0.2524], ["Cl", "4a", 0, 0.3733, 0.664], ["Cl", "4a", 0, 0.4968, 0.8823]]}}, "values": {"formation_energy_eV_per_atom": -1.954, "energy_above_hull_meV_per_atom": 44, "cohesive_energy_eV_per_atom": 3.16, "band_gap_eV": 4.24, "gap_is_direct": true, "least_direct_gap_eV": 4.24, "density_g_per_cm3": 2.72, "volume_Å3_per_atom": 26.53, "magnetic_order": "none", "dimensions_of_bonding": 3, "is_polar": true, "nearest_neighbours_Å": {"Na–Cl": 2.56, "Cd–Cl": 2.58, "K–Cl": 3.0}, "neighbours": {"K1": "6 Cl at 3.00 to 3.20 Å", "K2": "8 Cl at 3.07 to 3.38 Å", "Na": "5 Cl at 2.56 to 2.95 Å [distorted NaCl₅ trigonal bipyramid]", "Cd": "6 Cl at 2.58 to 2.73 Å [CdCl₆ octahedron, angles 83 to 98°]", "Cl1": "1 Cd at 2.59 Å, 2 Na at 2.61 Å and 2 K at 3.18 and 3.35 Å", "Cl2": "2 Cd at 2.73 Å (96° apart) and 3 K (1 at 3.03 and 2 at 3.24 Å)", "Cl3": "2 Cd at 2.69 Å, 1 Na at 2.87 Å and 1 K at 3.16 Å", "Cl4": "1 Cd at 2.58 Å, 1 Na at 2.95 Å and 4 K (2 at 3.20 and 2 at 3.38 Å)", "Cl5": "1 Na at 2.56 Å and 4 K (2 at 3.00 and 2 at 3.07 Å)"}, "shortest_distances_of_other_pairs_Å": {"Na–Cd": 3.88, "K–Cd": 3.99}, "lowest_mixture_of_other_formulas": [{"formula": "K4CdCl6", "space_group": "R-3c", "share_of_atoms": 0.407, "formation_energy_eV_per_atom": -2.081, "structure_is_from": "the Materials Project"}, {"formula": "KCdCl3", "space_group": "Pnma", "share_of_atoms": 0.37, "formation_energy_eV_per_atom": -1.818, "structure_is_from": "the Materials Project"}, {"formula": "NaCl", "space_group": "Fm-3m", "share_of_atoms": 0.222, "formation_energy_eV_per_atom": -2.147, "structure_is_from": "the Materials Project"}], "energy_above_that_mixture_meV_per_atom": 44}, "notes_on_the_results": {"notes": ["Through its 5 Cl, Na shares edges with 2 Cd, and corners with 2 Na (Na–Cl–Na 102°) and 1 Cd. Through its 6 Cl, Cd shares edges with 2 Na and 2 Cd, and a corner with 1 Na. That count leaves out K.", "No moments survive from a start with parallel spins.", "The band gap is direct, at Γ."], "on_the_method": {"known_error": "On compounds with a large volume per atom in our tests, it missed measured formation enthalpies by 0.06 eV per atom and volumes by 1.7% on average. Its competing phases and elements may have used any of our builds. Put on one zero, their energies agreed within 0.13 meV per atom in nine of ten, but about one magnetic run in fifty ended in another state."}}, "run_times": {"relaxation_and_ground_state": ["The learned potential PET-MAD, first guess at the structure, which DFT may not use (18 atoms): 10 s on 4 vCPUs (AMD EPYC).", "r²SCAN+rVV10 single point (18 atoms, 20 k-points, spin-polarised): 46 s on 4 vCPUs (Intel Xeon).", "r²SCAN+rVV10 single point (18 atoms, 96 k-points): 8 s on 16 vCPUs (AMD EPYC).", "r²SCAN+rVV10 relaxation (18 atoms, 20 k-points, 5 steps): 7 s on 16 vCPUs (AMD EPYC).", "r²SCAN+rVV10 single point with band energies (18 atoms, 24 k-points, bands at 52 k-points): 17 s on 16 vCPUs (Intel Xeon).", "r²SCAN+rVV10 single point with band energies (18 atoms, 24 k-points, bands at 5 k-points): 26 s on 4 vCPUs (Intel Xeon).", "Together these used 14 vCPU-minutes."]}}